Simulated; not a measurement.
{"reaction": "[Co(H₂O)₆]²⁺ + C₆H₅O₃⁻ ⇌ [Co(C₆H₅O₃)(H₂O)₄]⁺ + 2 H₂O", "what": "Binding of C₆H₅O₃⁻, to give Co(II) with 1 × maltolate, at a net charge of +1", "ligand": {"name": "maltolate", "as_a_neutral_molecule": "C₆H₆O₃", "SMILES_without_its_movable_protons,_and_with_its_donors_numbered": "Cc1occc(=[O:1])c1[O-:2]"}, "about": "An equilibrium in water at 25 °C and infinite dilution, of the sort that decides what wet etches, cleans and polishes dissolve and keep in solution. A complex here has one central atom, and is given in its lowest form found, with whatever number of bound waters that has. Ions and ligands are crossed to fill series, so many of these species would really precipitate, polymerise or react further, or form too slowly to be seen, and none of that is considered.", "series": ["Binding of C₆H₅O₃⁻, to give M(II) with 1 × maltolate, at a net charge of +1", "Binding of L, with a charge of −1, to give Co(II) with 1 × L, at a net charge of +1", "Binding of C₆H₅O₃⁻, to give Co(II) with n × maltolate, at a net charge of +2 − n"], "method": {"solvent": "There are two models of the water, both inside a continuum. The fuller one gives each solute 12 explicit outer waters, beyond any that are bound to its centre. The other has no outer waters. The continuum has no hydrogen bonds, and hydrates small or highly charged ions too weakly, so without outer waters a reaction that neutralises charge is often too favourable by many powers of ten.", "structures": "The learned potential OrbMol-v2, with a cheap continuum and corrections from DFT, searched the number of bound waters, the donors, the protons' places, the shape and the conformation. The lowest forms were then relaxed in B3LYP-D4 by PySCF, in C-PCM water with SMD's radii, with def2-SVP on H to F, def2-TZVP on heavier atoms (less the main groups' f functions), and diffuse functions on N, chalcogens and halogens. They were ranked by their free energy in ωB97M-V, the main method, less 8 kJ/mol for each bound water, which is our estimate of its gain from outer waters. The lowest was given outer waters, as were any close second and any likely form with one or two more bound waters, which may last only among outer ones. The lowest of those was then taken, by that method and the potential's vibrations, or by DFT's own where those were in doubt. It's used in every method. The model with no outer waters uses the form from which that cluster was begun, which needn't be its own lowest. Except under its clusters, a species is described below as it is with no outer waters.", "outer_waters": "The learned potential searched about 250 arrangements of the outer waters on that form, and B3LYP-D4 relaxed the whole of the likeliest cluster in which the solute keeps its protons and ligands. Its vibrations are from one-sided differences of DFT's forces, less the potential's estimate of their anharmonic error. A solute X has the chemical potential of X(H₂O)₁₂, less that of (H₂O)₁₂ at a twelfth of the liquid's concentration. One minimum so stands for the liquid's many arrangements. Bound waters may come off as it relaxes, which leaves more than 12 outer ones, and those further ones are subtracted at water's own chemical potential. The solute's conformation isn't searched again among the waters, so it may keep an inner hydrogen bond that they would really open. A free ligand, or an ion with only water's ligands, usually has the mean of two or three independent searches. Any CCSD(T) value with outer waters is ωB97M-V's, plus what CCSD(T) changes in the reaction without them, in which each proton is for this counted as H₃O⁺ less H₂O. There is none if a species has another form among the waters.", "free_energies": "All methods share the terms for nuclear motion: a rigid rotor with B3LYP-D4's unscaled harmonic vibrations, from differences of its forces, with Grimme's free-rotor entropy for modes under about 100 cm⁻¹. Small imaginary wavenumbers, which waters' nearly free turns often give, count as real. The terms include the spin's multiplicity and the symmetry number, which for a complex and its clusters is that of its donors on the nearest ideal polyhedron, halved if it's chiral and its ligand isn't. A linear complex has the whole molecule's, if that is larger. Other forms, conformers and orbital degeneracy aren't counted. Solutes are at 1 mol/L, and water is the pure liquid.", "energies": "Final energies are single points by PySCF, in the def2-TZVPD basis with density fitting, in SMD's continuum of water at 25 °C, with SMD18's radii for Br and I and at least 2 Å for each metal. Elements past Kr have def2's scalar-relativistic core potentials, and there is no other relativity, no spin–orbit coupling and no counterpoise correction. The second continuum is C-PCM, with 1.2 times the van der Waals radii (1.32 Å for H, and at least 2.4 Å for metals) and no surface tensions. The values in a vacuum are on the same structures. There most ions with two or more negative charges don't bind their last electrons, which only the basis holds in. Open shells are unrestricted. Several fillings of the centre's open shell were tried where its levels lie close.", "water": "With outer waters, a water molecule's chemical potential is the step from (H₂O)₁₂ to (H₂O)₁₃, by the means of about 16 searches of each. Without them, it's that of one molecule in the continuum, at 55.34 mol/L.", "properties": "Charges, spins and Wiberg's bond orders are of ωB97M-V's orbitals in SMD, in intrinsic atomic orbitals that are built on the free atoms' Hartree–Fock orbitals. The frontier levels are that calculation's too, where the lowest empty one is often a diffuse state, and the dipole is about the centre of mass.", "tests": "Of 464 species that were searched again with twice the starts, 13 came out over 14 kJ/mol lower with outer waters, which is 2.5 powers of ten in a constant, and 13 as much higher. The largest fall was 25 kJ/mol. Of 925 searches of outer waters on ions that had several, 1 ended over 25 kJ/mol above their middle one, or the lower of two. Such a stray is left out, but wouldn't be noticed in a complex with a ligand, which nearly always has only one. In 189 reactions with no outer waters, ωB97M-V/def2-QZVPPD was 2.9 kJ/mol from the main method on average (4.2% of their free energies' mean size). In 189 reactions with no outer waters, ωB97M-V by Psi4 was 0.9 kJ/mol from the main method on average (1.3% of their free energies' mean size).", "runs": "The runs below include those on rival forms, whose warnings needn't apply to the forms that are used."}, "results": [{"model": "with 12 outer waters", "equation": "[Co(H₂O)₆]²⁺ + C₆H₅O₃⁻ ⇌ [Co(C₆H₅O₃)(H₂O)₄]⁺ + 2 H₂O", "known_error": "Against 553 binding constants that were measured, or follow from measured constants, ωB97M-V's values with 12 outer waters were 2.5 powers of ten off on average (50% of their mean size), with a mean error of +1.8. The other methods' average misses were: PBE0-D3(BJ) 3.3, r²SCAN-D4 2.9, CCSD(T) 2.5 (on 131). Between like-charged cases that differ only in the ion or the ligand, the 2741 changes were off by 67% of their measured mean size, and 92% of the 1754 of a power of ten or more had the right sign. Within one oxidation state, the 2708 changes were off by 67% of their measured mean size, and 92% of the 1736 of a power of ten or more had the right sign. The check of ωB97M-V, whose marks were 2 powers of ten, 50% and 85%, was missed. For the 172 with a ligand that we class, like this one, as binding by two donors, the mean error was +2.3, with a standard deviation of 1.8. For the 137 with this case's charges, the mean error was +1.3, with a standard deviation of 2.0. For the 52 with this ion, the mean error was +2.8, with a standard deviation of 2.4. Too few have this ligand to give an error for those.", "scatter": "Independent searches of one solute's outer waters scatter by about 6 kJ/mol, which here is a standard deviation of about 1.3 in the value.", "log₁₀ K of binding": {"ωB97M-V": 8.4, "PBE0-D3(BJ)": 9.9, "r²SCAN-D4": 9.2}, "agreement": "The 3 methods agree in sign, and span 1.5, or 18% of ωB97M-V's value. They share the structures and the model of the water, whose errors aren't in that spread."}, {"model": "with no outer waters", "equation": "[Co(H₂O)₆]²⁺ + C₆H₅O₃⁻ ⇌ [Co(C₆H₅O₃)(H₂O)₄]⁺ + 2 H₂O", "known_error": "Against 553 binding constants that were measured, or follow from measured constants, ωB97M-V's values with no outer waters were 9.3 powers of ten off on average (185% of their mean size), with a mean error of +9.3. The other methods' average misses were: PBE0-D3(BJ) 10.0, r²SCAN-D4 10.1, LC-ωPBE-D3(BJ) 10.4, CCSD(T) 9.1 (on 188). Between like-charged cases that differ only in the ion or the ligand, the 2741 changes were off by 121% of their measured mean size, and 93% of the 1754 of a power of ten or more had the right sign. Within one oxidation state, the 2708 changes were off by 120% of their measured mean size, and 93% of the 1736 of a power of ten or more had the right sign. The check of ωB97M-V, whose marks were 2 powers of ten, 50% and 85%, was missed. For the 172 with a ligand that we class, like this one, as binding by two donors, the mean error was +9.8, with a standard deviation of 4.6. For the 137 with this case's charges, the mean error was +7.7, with a standard deviation of 4.2. For the 52 with this ion, the mean error was +7.8, with a standard deviation of 5.1. Too few have this ligand to give an error for those.", "log₁₀ K of binding": {"ωB97M-V": 14.5, "PBE0-D3(BJ)": 14.3, "r²SCAN-D4": 14.8, "LC-ωPBE-D3(BJ)": 15.2}, "agreement": "The 4 methods agree in sign, and span 0.9, or 6% of ωB97M-V's value. They share the structures and the model of the water, whose errors aren't in that spread.", "in_another_continuum": {"ωB97M-V in C-PCM": 19.5}}], "free_energy's_parts_kJ_per_mol": {"ωB97M-V energy in a vacuum": -910.4, "ωB97M-V SMD solvation": 838.1, "B3LYP-D4 nuclear motion, with spin and symmetry": -10.4, "total with no outer waters": -82.6, "ωB97M-V change to the model with outer waters": 34.9, "total with 12 outer waters": -47.8}, "species": [{"species": "[Co(H₂O)₆]²⁺", "spin": "quartet", "spins_tried": ["quartet"], "ωB97M-V_⟨S²⟩": 3.754, "coordination_number": 6, "shape": "octahedral", "bonds_to_the_centre": [{"donor": "H₂O", "B3LYP-D4_lengths_Å": [2.112, 2.113, 2.113, 2.126, 2.126, 2.126], "ωB97M-V_bond_orders": [0.16, 0.16, 0.16, 0.16, 0.16, 0.16]}], "ωB97M-V_charges_e": {"Co": 1.44, "H₂O, on average": 0.09}, "ωB97M-V_spin_on_the_centre": 2.8, "most_positive_proton": {"on": "O", "ωB97M-V_charge_e": 0.436, "B3LYP-D4_bond_length_Å": 0.971}, "ωB97M-V_levels_eV": {"highest filled": -10.672, "lowest empty": 0.311}, "ωB97M-V_dipole_D": 8.37, "ωB97M-V_SMD_solvation_energy_kJ_per_mol": -928.8, "B3LYP-D4_zero_point_energy_kJ_per_mol": 384.8, "B3LYP-D4_symmetric_stretch_of_the_bonds_to_the_centre_cm⁻¹": 346, "symmetry_number": 24, "searched": {"relaxations by the learned potential": 396, "constitutions ranked by DFT": 13, "forms that DFT began to relax": 12}, "other_forms": [{"form": "[Co(H₂O)₅]²⁺", "spin": "quartet", "shape": "trigonal bipyramidal", "donors": {"H₂O": 5}, "free_energy_above_it_with_no_outer_waters_kJ_per_mol": {"ωB97M-V": 27.5, "PBE0-D3(BJ)": 23.6, "r²SCAN-D4": 29.8, "LC-ωPBE-D3(BJ)": 21.7}}], "its_clusters_with_outer_waters": [{"hydrogen_bonds_given_to_the_outer_waters": 12, "hydrogen_bonds_taken_from_them": 6, "ωB97M-V_charge_on_them_e": 0.52, "B3LYP-D4_bonds_to_the_centre_Å": {"H₂O": [2.138, 2.142, 2.143, 2.153, 2.156, 2.156]}, "ωB97M-V_chemical_potential_less_that_with_no_outer_waters_kJ_per_mol": -12.3}, {"hydrogen_bonds_given_to_the_outer_waters": 12, "hydrogen_bonds_taken_from_them": 3, "ωB97M-V_charge_on_them_e": 0.63, "B3LYP-D4_bonds_to_the_centre_Å": {"H₂O": [2.072, 2.134, 2.137, 2.148, 2.15, 2.172]}, "ωB97M-V_chemical_potential_less_that_with_no_outer_waters_kJ_per_mol": -23.4}, {"hydrogen_bonds_given_to_the_outer_waters": 12, "hydrogen_bonds_taken_from_them": 4, "ωB97M-V_charge_on_them_e": 0.59, "B3LYP-D4_bonds_to_the_centre_Å": {"H₂O": [2.073, 2.13, 2.151, 2.156, 2.162, 2.167]}, "ωB97M-V_chemical_potential_less_that_with_no_outer_waters_kJ_per_mol": -14.9}]}, {"species": "C₆H₅O₃⁻", "spin": "singlet", "ωB97M-V_most_negative_donor's_charge_e": -0.86, "ωB97M-V_levels_eV": {"highest filled": -7.377, "lowest empty": 1.09}, "ωB97M-V_dipole_D": 13.27, "ωB97M-V_SMD_solvation_energy_kJ_per_mol": -294.1, "B3LYP-D4_zero_point_energy_kJ_per_mol": 259.9, "symmetry_number": 1, "searched": {"relaxations by the learned potential": 132, "constitutions ranked by DFT": 1, "forms that DFT began to relax": 4}, "its_clusters_with_outer_waters": [{"hydrogen_bonds_given_to_the_outer_waters": 0, "hydrogen_bonds_taken_from_them": 5, "ωB97M-V_charge_on_them_e": -0.43, "ωB97M-V_chemical_potential_less_that_with_no_outer_waters_kJ_per_mol": -22.9}, {"hydrogen_bonds_given_to_the_outer_waters": 0, "hydrogen_bonds_taken_from_them": 5, "ωB97M-V_charge_on_them_e": -0.38, "ωB97M-V_chemical_potential_less_that_with_no_outer_waters_kJ_per_mol": -21.8}, {"hydrogen_bonds_given_to_the_outer_waters": 0, "hydrogen_bonds_taken_from_them": 5, "ωB97M-V_charge_on_them_e": -0.41, "ωB97M-V_chemical_potential_less_that_with_no_outer_waters_kJ_per_mol": -21.7}]}, {"species": "[Co(C₆H₅O₃)(H₂O)₄]⁺", "spin": "quartet", "spins_tried": ["quartet"], "ωB97M-V_⟨S²⟩": 3.755, "coordination_number": 6, "shape": "octahedral", "opposite_each_other": ["H₂O and H₂O", "H₂O and carbonyl O of C₆H₅O₃", "H₂O and phenolic O of C₆H₅O₃"], "bonds_to_the_centre": [{"donor": "phenolic O of C₆H₅O₃", "B3LYP-D4_lengths_Å": [2.02], "ωB97M-V_bond_orders": [0.24]}, {"donor": "carbonyl O of C₆H₅O₃", "B3LYP-D4_lengths_Å": [2.094], "ωB97M-V_bond_orders": [0.18]}, {"donor": "H₂O", "B3LYP-D4_lengths_Å": [2.137, 2.152, 2.166, 2.178], "ωB97M-V_bond_orders": [0.15, 0.14, 0.14, 0.14]}], "ωB97M-V_charges_e": {"Co": 1.41, "C₆H₅O₃": -0.74, "H₂O, on average": 0.08}, "ωB97M-V_spin_on_the_centre": 2.78, "most_positive_proton": {"on": "O", "ωB97M-V_charge_e": 0.433, "B3LYP-D4_bond_length_Å": 0.971}, "ωB97M-V_levels_eV": {"highest filled": -8.165, "lowest empty": 0.479}, "ωB97M-V_dipole_D": 13.02, "ωB97M-V_SMD_solvation_energy_kJ_per_mol": -323.2, "B3LYP-D4_zero_point_energy_kJ_per_mol": 522.5, "symmetry_number": 1, "searched": {"relaxations by the learned potential": 176, "constitutions ranked by DFT": 23, "forms that DFT began to relax": 9}, "other_forms": [{"form": "[Co(C₆H₅O₃)(H₂O)₃]⁺", "spin": "quartet", "shape": "trigonal bipyramidal", "donors": {"carbonyl O of C₆H₅O₃": 1, "phenolic O of C₆H₅O₃": 1, "H₂O": 3}, "free_energy_above_it_with_no_outer_waters_kJ_per_mol": {"ωB97M-V": 11.5, "PBE0-D3(BJ)": 6.9, "r²SCAN-D4": 12.0, "LC-ωPBE-D3(BJ)": 5.0}}], "B3LYP-D4_harmonic_wavenumbers_cm⁻¹": "34 45 58 62 72 89 92 100 111 123 126 128 152 158 183 198 212 218 248 280 286 321 335 353 369 390 399 431 478 508 513 530 538 543 546 552 609 618 726 766 840 860 933 960 1032 1066 1101 1216 1274 1304 1369 1404 1415 1422 1485 1529 1575 1579 1582 1587 1603 1631 3028 3096 3165 3220 3247 3752 3752 3754 3755 3828 3829 3829 3830", "B3LYP-D4_atoms_Å": "Co 0.000 0.000 0.000; C -3.978 1.414 -2.652; C -3.635 0.141 -1.964; O -4.625 -0.788 -2.023; C -4.502 -1.994 -1.470; C -3.373 -2.371 -0.806; C -2.290 -1.452 -0.695; O -1.196 -1.716 -0.090; C -2.446 -0.140 -1.314; O -1.439 0.704 -1.229; H -4.885 1.861 -2.212; H -4.180 1.236 -3.722; H -3.150 2.128 -2.561; H -5.388 -2.613 -1.611; H -3.305 -3.366 -0.364; O 1.444 -0.911 1.285; O 1.302 -0.534 -1.647; O 1.056 1.875 0.022; O -1.099 0.572 1.791; H 1.822 1.916 0.617; H 1.127 -1.680 1.787; H 1.893 0.184 -1.925; H -0.661 1.237 2.346; H -1.296 -0.167 2.390; H 2.270 -1.200 0.864; H 1.884 -1.295 -1.487; H 0.513 2.646 0.252", "its_clusters_with_outer_waters": [{"hydrogen_bonds_given_to_the_outer_waters": 8, "hydrogen_bonds_taken_from_them": 5, "ωB97M-V_charge_on_them_e": 0.22, "B3LYP-D4_bonds_to_the_centre_Å": {"phenolic O of C₆H₅O₃": [2.056], "carbonyl O of C₆H₅O₃": [2.178], "H₂O": [2.132, 2.133, 2.159, 2.162]}, "ωB97M-V_chemical_potential_less_that_with_no_outer_waters_kJ_per_mol": -22.2}], "the_first_cluster's_B3LYP-D4_atoms_Å": "Co 0.000 0.000 0.000; C -3.510 2.158 -2.828; C -3.401 0.752 -2.356; O -4.382 -0.076 -2.787; C -4.416 -1.366 -2.456; C -3.461 -1.934 -1.666; C -2.395 -1.128 -1.180; O -1.439 -1.574 -0.445; C -2.390 0.272 -1.540; O -1.412 1.024 -1.089; H -3.533 2.852 -1.972; H -4.420 2.294 -3.426; H -2.634 2.429 -3.439; H -5.274 -1.887 -2.884; H -3.516 -2.995 -1.418; O 1.506 -1.100 1.037; O 1.078 -0.528 -1.799; O 1.186 1.763 0.184; O -0.958 0.230 1.921; H 1.487 2.106 1.063; H 1.278 -2.060 1.200; H 0.827 -0.041 -2.632; H -0.268 0.361 2.605; H -1.349 -0.648 2.150; H 2.349 -1.077 0.523; H 2.039 -0.415 -1.653; H 0.736 2.511 -0.267; O 3.604 -0.895 -0.692; H 4.437 -0.443 -0.494; H 3.836 -1.827 -0.926; O 0.207 3.381 -3.969; H -0.013 3.514 -3.013; H 1.077 3.792 -4.090; O -0.613 -4.141 -0.707; H -1.044 -3.252 -0.644; H -1.329 -4.784 -0.818; O -0.447 3.433 -1.334; H -0.996 4.132 -0.950; H -0.991 2.595 -1.299; O -1.790 -2.393 2.190; H -1.830 -2.296 1.215; H -0.941 -2.849 2.332; O 0.878 -3.639 1.560; H 0.367 -3.962 0.782; H 1.752 -4.096 1.500; O 1.333 -3.249 -2.454; H 1.186 -2.294 -2.268; H 0.646 -3.701 -1.913; O 1.402 0.166 3.442; H 1.594 -0.371 4.225; H 1.609 -0.393 2.653; O 3.349 -4.788 1.158; H 4.029 -4.455 1.764; H 3.555 -4.368 0.286; O 3.727 -3.553 -1.277; H 2.850 -3.520 -1.756; H 4.360 -3.937 -1.901; O 0.259 0.651 -4.052; H 0.281 1.643 -4.061; H 0.771 0.378 -4.828; O 2.024 2.665 2.616; H 1.910 1.796 3.070; H 2.979 2.831 2.618"}], "run_times": ["a search by a learned potential (OrbMol-v2, with a cheap continuum), with single points by B3LYP-D4 in C-PCM water in PySCF, 4 runs (3 to 22 atoms): 18 to 286 s each on 8 vCPUs (AMD EPYC).", "relaxation of the likeliest forms by B3LYP-D4 in C-PCM water, in PySCF, 2 runs (22 atoms): 819 to 1,046 s each on 8 vCPUs (AMD EPYC, Intel Xeon).", "a search by a learned potential (OrbMol-v2, with a cheap continuum), with single points and forces by B3LYP-D4 in C-PCM water in PySCF, 2 runs (22 to 33 atoms): 264 to 2,167 s each on 8 vCPUs (AMD EPYC, Intel Xeon).", "relaxation of the likeliest forms by B3LYP-D4 in C-PCM water, in PySCF, 2 runs (3 to 14 atoms): 17 to 146 s each on 4 vCPUs (AMD EPYC).", "vibrations by B3LYP-D4 in C-PCM water, in PySCF, 2 runs (3 to 14 atoms): 5 to 572 s each on 4 vCPUs (AMD EPYC).", "def2-TZVPD single points in PySCF, in four functionals in SMD water, and in ωB97M-V also in C-PCM and a vacuum, 8 runs (3 to 24 atoms): 11 to 1,802 s each on 4 vCPUs (AMD EPYC, Intel Xeon).", "vibrations by B3LYP-D4 in C-PCM water, in PySCF, 4 runs (16 to 27 atoms): 251 to 1,795 s each on 16 vCPUs (AMD EPYC, Intel Xeon).", "a search of outer waters by a learned potential (OrbMol-v2, with a cheap continuum), 7 runs (50 to 63 atoms): 938 to 1,407 s each on 32 vCPUs (AMD EPYC).", "relaxation with outer waters by B3LYP-D4 in C-PCM water, in PySCF, 6 runs (50 to 55 atoms): 469 to 1,806 s each on 16 vCPUs (AMD EPYC, Intel Xeon).", "vibrations with outer waters by B3LYP-D4 in C-PCM water, in PySCF, 20 runs (50 to 63 atoms): 1,047 to 3,247 s each on 32 vCPUs (AMD EPYC, Intel Xeon).", "def2-TZVPD single points in PySCF, in three functionals in SMD water, 6 runs (50 to 55 atoms): 1,235 to 1,709 s each on 16 vCPUs (AMD EPYC, Intel Xeon).", "relaxation of the likeliest forms by B3LYP-D4 in C-PCM water, in PySCF (30 atoms): 4,276 s on 16 vCPUs (Intel Xeon).", "def2-TZVPD single points in PySCF, in four functionals in SMD water, and in ωB97M-V also in C-PCM and a vacuum, 3 runs (27 to 30 atoms): 898 to 1,370 s each on 8 vCPUs (AMD EPYC, Intel Xeon).", "relaxation with outer waters by B3LYP-D4 in C-PCM water, in PySCF (63 atoms): 1,721 s on 32 vCPUs (AMD EPYC).", "def2-TZVPD single points in PySCF, in three functionals in SMD water (63 atoms): 1,455 s on 32 vCPUs (AMD EPYC)."]}